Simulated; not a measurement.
{"material": "PtGa₂ on c-BN(110)", "family": "contacts to nitride semiconductors", "design": {"semiconductor": "c-BN", "face": "(110)", "contact": "PtGa2"}, "name": "PtGa₂ on c-BN(110)", "semiconductor": "c-BN", "semiconductor_face": "(110)", "contact": "PtGa2", "contact_structure": "fluorite type", "contact_space_group": "Fm-3m", "spin": "none, so any magnetic order is left out", "terminating_element": null, "segregated_element": null, "method": "Periodic cells of alternating semiconductor and contact, each with two interfaces and its own orientation of the contact, which takes the strain. The learned potential PET-MAD chose each cell's endings and arrangement. Our DFT code then relaxed all but the semiconductor's middle in r²SCAN (PAW, 480 eV). A barrier joins r²SCAN's Fermi level to the bulk's HSE06 band edges through the electrostatic potential in that middle, with spin–orbit coupling in the valence edge. It and the interface energy are means of the cell's two interfaces. The interface energy is against the bulk semiconductor and the strained contact, whose strain energy is the learned potential's, at the chemical potentials given, which are in the middle of any range that is left free, and against the pure element for any added atoms. That with no reservoir has each cell at the potentials that favour it least, of those that the two crystals allow. A relaxation has settled once its forces are under 0.12 eV/Å and the next step promises under 0.03 eV, or once they are under 0.35 eV/Å and two steps have gained under 0.03 eV.", "check_against_measurements": {"summary": "This method failed its comparison with measurements on such contacts. Against published electron barriers of 13 contacts on GaN and AlN, it was 1.16 eV off (root mean square), though studies of n-type and p-type layers differ by more than that among themselves. Within one study, the difference between two contacts was 1.00 eV off, which is worse than the 0.42 eV of predicting none. AlGaN₂, BN, most compounds and interface energies are unchecked. That comparison came before the search was made to favour stoichiometric faces, and a rerun of most of its cases was still worse than predicting none. The calculated gaps of GaN and AlN are 3.15 and 5.61 eV, against a measured 3.43 (Liu et al., MRS Proceedings) and 6.02 (Physical Review B 82, 075208, 2010). So these values are this method's, and aren't known to be a real contact's.", "properties": {}}, "notes": ["every interface is clean and at 0 K; the search lets the outer 3 to 4 Å of each crystal mix, which for a reactive metal can take up most or all of the contact, as that may be only 11 Å thick", "the search is short and can miss the lowest arrangement, and the barriers have no image lowering or band bending", "the k-mesh is shifted to leave out the zone's centre, so states at a band's very edge aren't sampled; a negative barrier means that the Fermi level lies in the band, and its size is rough", "VASP supplied the band edges' small steps from the k-mesh to the true extrema, and the spin–orbit shift", "in choosing the cells, any more or less N than a stoichiometric face has was priced at whichever end of the semiconductor's range of chemical potentials favours it least"], "electron_barrier_eV": 2.33, "hole_barrier_eV": 3.45, "hse06_band_gap_eV": 5.78, "interface_energy_J_per_m2": 3.77, "interface_energy_with_no_reservoir_J_per_m2": 3.79, "values_are": "means over the cells", "cells_without_a_result": 0, "barrier_standard_error_eV": 0.16, "barrier_standard_error_is": "from the 0.27 eV by which such a contact's cells usually scatter", "chemical_potentials_against_the_elements_eV": {"B": -1.32, "N": -1.32, "Pt": -0.95, "Ga": -0.47}, "cells": [{"contact_face": "(111)", "contact_strains_percent": [6.6, -5.3], "area_angstrom2": 46.2, "formula": "B80Ga24N80Pt12", "electron_barrier_eV": 2.13, "hole_barrier_eV": 3.66, "interface_energy_J_per_m2": 3.75, "rough_electron_barriers_at_the_semiconductors_upper_and_lower_faces_from_the_field_in_its_middle_eV": [2.3, 1.95], "k_mesh": [6, 4, 1], "largest_force_eV_per_angstrom": 0.162, "relaxation_settled": true, "thickest_mixed_layer_angstrom": 0.0, "contact_atoms": 36, "contact_atoms_over_3.6_angstrom_from_the_semiconductors": 23, "structure_from_the_learned_potential": {"lattice_angstrom": [[2.555, 3.613, 0.0], [-7.665, 7.227, 0.0], [-1.823, 0.718, 35.335]], "species": ["Ga", "Ga", "Ga", "Pt", "Pt", "Pt", "Ga", "Ga", "Ga", "N", "N", "N", "N", "N", "B", "B", "B", "B", "B", "N", "N", "N", "N", "N", "B", "B", "B", "B", "B", "N", "N", "N", "N", "N", "B", "B", "B", "B", "B", "N", "N", "B", "B", "N", "N", "B", "B", "N", "B", "N", "N", "B", "N", "N", "B", "N", "B", "B", "B", "N", "N", "N", "N", "N", "B", "B", "B", "B", "B", "N", "N", "N", "N", "N", "B", "B", "B", "B", "B", "N", "N", "N", "N", "N", "B", "B", "B", "B", "B", "N", "N", "N", "N", "N", "B", "B", "B", "B", "B", "N", "N", "N", "N", "N", "B", "B", "B", "B", "B", "N", "N", "N", "N", "N", "B", "B", "B", "B", "B", "B", "B", "B", "N", "N", "B", "N", "B", "N", "N", "B", "B", "B", "B", "N", "B", "N", "N", "N", "N", "B", "B", "B", "B", "B", "N", "N", "N", "N", "N", "B", "B", "B", "B", "N", "N", "N", "B", "N", "N", "B", "B", "B", "B", "B", "N", "N", "N", "N", "N", "Ga", "Ga", "Ga", "Pt", "Pt", "Pt", "Ga", "Ga", "Ga", "Ga", "Ga", "Ga", "Pt", "Pt", "Pt", "Ga", "Ga", "Ga", "Ga", "Ga", "Ga", "Pt", "Pt", "Pt", "Ga", "Ga", "Ga"], "cartesian_positions_angstrom": [[1.238, 4.029, -13.516], [-4.492, 7.943, -13.41], [-3.032, 4.349, -13.314], [-0.731, 5.427, -12.684], [0.902, 1.494, -12.669], [-5.039, 5.664, -12.441], [-1.035, 2.971, -12.179], [-2.664, 6.769, -11.778], [-4.829, 10.126, -11.73], [-2.558, 6.24, -9.62], [-5.099, 9.828, -9.62], [-0.004, 2.631, -9.575], [-2.55, 2.63, -9.57], [-5.107, 6.236, -9.566], [1.26, 1.937, -9.377], [-1.259, 5.564, -9.361], [-3.842, 5.562, -9.352], [-3.809, 9.162, -9.339], [-1.28, 1.962, -9.332], [-1.275, 4.478, -8.335], [-3.827, 4.472, -8.338], [-6.39, 8.088, -8.34], [1.28, 4.461, -8.337], [-3.829, 8.076, -8.334], [-2.548, 3.599, -8.31], [-2.548, 7.219, -8.303], [-0.002, 3.601, -8.31], [0.002, -0.008, -8.312], [-5.112, 7.208, -8.308], [-5.111, 9.921, -7.041], [-2.552, 6.313, -7.037], [-2.551, 2.701, -7.022], [-0.002, 2.701, -7.026], [-5.108, 6.312, -7.018], [-1.272, 5.414, -6.985], [1.274, 1.804, -6.986], [-3.829, 9.029, -6.982], [-3.829, 5.417, -6.982], [-1.277, 1.801, -6.987], [-6.392, 8.123, -5.751], [-1.278, 4.512, -5.746], [-0.001, -0.005, -5.734], [-2.551, 3.608, -5.725], [1.281, 4.51, -5.758], [-3.837, 8.122, -5.75], [-2.552, 7.227, -5.732], [0.001, 3.617, -5.732], [-3.828, 4.512, -5.747], [-5.114, 7.226, -5.728], [-5.112, 9.936, -4.474], [-0.005, 2.715, -4.475], [1.272, 1.812, -4.456], [-2.554, 6.327, -4.474], [-2.552, 2.703, -4.467], [-1.279, 5.422, -4.453], [-5.112, 6.326, -4.473], [-3.832, 9.036, -4.456], [-1.273, 1.802, -4.458], [-3.831, 5.427, -4.453], [-3.832, 8.13, -3.194], [-1.278, 4.517, -3.194], [-3.832, 4.517, -3.194], [-6.387, 8.13, -3.194], [1.278, 4.517, -3.194], [-5.11, 7.227, -3.194], [-2.555, 3.613, -3.194], [-2.555, 7.227, -3.194], [-7.665, 7.227, -3.194], [0.0, 3.613, -3.194], [-5.11, 6.323, -1.916], [-2.555, 2.71, -1.916], [-2.555, 6.323, -1.916], [-5.11, 9.936, -1.916], [0.0, 2.71, -1.916], [-3.832, 9.033, -1.916], [-1.278, 5.42, -1.916], [-3.832, 5.42, -1.916], [-6.387, 9.033, -1.916], [-1.278, 1.807, -1.916], [-3.832, 8.13, -0.639], [-1.278, 4.517, -0.639], [-3.832, 4.517, -0.639], [-6.387, 8.13, -0.639], [1.278, 4.517, -0.639], [-5.11, 7.227, -0.639], [-2.555, 3.613, -0.639], [-2.555, 7.227, -0.639], [-7.665, 7.227, -0.639], [0.0, 3.613, -0.639], [-5.11, 6.323, 0.639], [-2.555, 2.71, 0.639], [-2.555, 6.323, 0.639], [-5.11, 9.936, 0.639], [0.0, 2.71, 0.639], [-3.832, 9.033, 0.639], [-1.278, 5.42, 0.639], [-3.832, 5.42, 0.639], [-6.387, 9.033, 0.639], [-1.278, 1.807, 0.639], [-3.832, 8.13, 1.916], [-1.278, 4.517, 1.916], [-3.832, 4.517, 1.916], [-6.387, 8.13, 1.916], [1.278, 4.517, 1.916], [-5.11, 7.227, 1.916], [-2.555, 3.613, 1.916], [-2.555, 7.227, 1.916], [-7.665, 7.227, 1.916], [0.0, 3.613, 1.916], [-5.11, 6.323, 3.194], [-2.555, 2.71, 3.194], [-2.555, 6.323, 3.194], [-5.11, 9.936, 3.194], [0.0, 2.71, 3.194], [-3.832, 9.033, 3.194], [-1.278, 5.42, 3.194], [-3.832, 5.42, 3.194], [-6.387, 9.033, 3.194], [-1.278, 1.807, 3.194], [-2.55, 7.228, 4.457], [-2.553, 3.616, 4.459], [0.004, 3.614, 4.457], [-3.83, 4.517, 4.467], [-3.83, 8.127, 4.469], [-5.106, 7.226, 4.45], [-1.274, 4.515, 4.47], [-0.0, -0.003, 4.46], [1.28, 4.514, 4.464], [-6.387, 8.125, 4.472], [-3.83, 5.42, 5.724], [-1.285, 1.797, 5.727], [-3.831, 9.029, 5.73], [-1.27, 5.414, 5.731], [-5.11, 6.32, 5.745], [1.275, 1.798, 5.736], [-2.555, 2.702, 5.746], [-0.006, 2.696, 5.748], [-2.548, 6.309, 5.742], [-5.113, 9.924, 5.751], [-5.114, 7.22, 6.984], [-0.001, 3.604, 6.986], [-2.554, 3.6, 6.987], [-2.557, 7.217, 6.975], [-0.007, -0.008, 6.987], [-3.836, 8.111, 7.018], [-1.28, 4.5, 7.02], [-3.834, 4.5, 7.019], [1.274, 4.504, 7.022], [-6.392, 8.11, 7.037], [-3.835, 5.408, 8.285], [1.268, 1.799, 8.306], [-3.836, 8.999, 8.313], [-1.276, 5.399, 8.311], [-5.116, 6.267, 8.323], [-2.556, 2.662, 8.342], [-2.556, 6.273, 8.325], [-1.279, 1.779, 8.318], [-0.008, 2.658, 8.339], [-5.113, 9.882, 8.336], [-5.096, 7.356, 9.341], [-2.54, 3.766, 9.35], [-0.001, 3.754, 9.354], [-0.02, 0.136, 9.358], [-2.577, 7.351, 9.357], [-3.838, 8.032, 9.564], [-1.271, 4.431, 9.582], [1.27, 4.422, 9.572], [-3.846, 4.44, 9.596], [-6.384, 8.033, 9.604], [-4.117, 5.2, 11.589], [-6.234, 8.519, 11.728], [-0.202, 5.102, 12.049], [-6.432, 5.97, 12.423], [-2.18, 6.546, 12.537], [-0.502, 2.638, 12.602], [1.796, 3.729, 13.25], [-2.509, 4.022, 13.389], [-4.433, 7.312, 13.376], [-6.472, 6.146, 15.022], [-2.129, 6.357, 15.091], [-0.561, 2.579, 15.129], [-4.326, 7.355, 15.914], [-2.565, 3.96, 15.944], [1.656, 3.722, 15.835], [-6.418, 8.55, 16.798], [-4.736, 4.989, 16.875], [-0.34, 5.072, 16.741], [-4.282, 7.466, 18.476], [-2.695, 3.776, 18.496], [1.669, 3.755, 18.413], [-4.713, 5.086, 19.45], [-0.473, 4.898, 19.283], [-6.391, 8.585, 19.378], [-6.832, 6.212, 20.29], [-2.487, 6.23, 20.127], [-0.882, 2.472, 20.108]]}, "structure_relaxed_in_r2scan": {"lattice_angstrom": [[2.555, 3.613, 0.0], [-7.665, 7.227, 0.0], [-2.19, 0.74, 34.565]], "species": ["Ga", "Ga", "Ga", "Pt", "Pt", "Pt", "Ga", "Ga", "Ga", "N", "N", "N", "N", "N", "B", "B", "B", "B", "B", "N", "N", "N", "N", "N", "B", "B", "B", "B", "B", "N", "N", "N", "N", "N", "B", "B", "B", "B", "B", "N", "N", "B", "B", "N", "N", "B", "B", "N", "B", "N", "N", "B", "N", "N", "B", "N", "B", "B", "B", "N", "N", "N", "N", "N", "B", "B", "B", "B", "B", "N", "N", "N", "N", "N", "B", "B", "B", "B", "B", "N", "N", "N", "N", "N", "B", "B", "B", "B", "B", "N", "N", "N", "N", "N", "B", "B", "B", "B", "B", "N", "N", "N", "N", "N", "B", "B", "B", "B", "B", "N", "N", "N", "N", "N", "B", "B", "B", "B", "B", "B", "B", "B", "N", "N", "B", "N", "B", "N", "N", "B", "B", "B", "B", "N", "B", "N", "N", "N", "N", "B", "B", "B", "B", "B", "N", "N", "N", "N", "N", "B", "B", "B", "B", "N", "N", "N", "B", "N", "N", "B", "B", "B", "B", "B", "N", "N", "N", "N", "N", "Ga", "Ga", "Ga", "Pt", "Pt", "Pt", "Ga", "Ga", "Ga", "Ga", "Ga", "Ga", "Pt", "Pt", "Pt", "Ga", "Ga", "Ga", "Ga", "Ga", "Ga", "Pt", "Pt", "Pt", "Ga", "Ga", "Ga"], "cartesian_positions_angstrom": [[1.587, 4.229, -13.059], [-4.248, 8.023, -13.051], [-2.604, 4.429, -12.895], [-0.338, 5.597, -12.132], [1.225, 1.633, -12.117], [-4.691, 5.662, -12.088], [-0.602, 3.189, -11.591], [-2.426, 6.829, -11.572], [-4.442, 10.243, -11.502], [-2.547, 6.267, -9.562], [-5.057, 9.878, -9.57], [-0.051, 2.681, -9.578], [-2.552, 2.656, -9.501], [-5.102, 6.26, -9.496], [1.274, 1.869, -9.711], [-1.255, 5.546, -9.414], [-3.844, 5.539, -9.438], [-3.802, 9.184, -9.298], [-1.298, 1.968, -9.326], [-1.279, 4.501, -8.311], [-3.828, 4.493, -8.322], [-6.388, 8.13, -8.362], [1.277, 4.476, -8.33], [-3.824, 8.093, -8.3], [-2.554, 3.62, -8.315], [-2.545, 7.22, -8.313], [-0.009, 3.604, -8.335], [0.024, 0.005, -8.348], [-5.124, 7.247, -8.327], [-5.105, 9.93, -7.036], [-2.552, 6.316, -7.019], [-2.552, 2.705, -7.002], [-0.0, 2.703, -7.029], [-5.111, 6.323, -7.004], [-1.272, 5.419, -7.005], [1.279, 1.802, -7.06], [-3.829, 9.038, -6.992], [-3.836, 5.422, -7.012], [-1.274, 1.803, -7.0], [-6.388, 8.123, -5.761], [-1.274, 4.51, -5.742], [0.004, -0.01, -5.758], [-2.552, 3.608, -5.739], [1.28, 4.506, -5.747], [-3.83, 8.124, -5.741], [-2.553, 7.222, -5.744], [0.003, 3.603, -5.75], [-3.832, 4.512, -5.746], [-5.112, 7.224, -5.742], [-5.11, 9.936, -4.471], [0.002, 2.707, -4.47], [1.279, 1.803, -4.48], [-2.554, 6.321, -4.468], [-2.551, 2.708, -4.464], [-1.274, 5.42, -4.466], [-5.112, 6.322, -4.464], [-3.834, 9.032, -4.467], [-1.274, 1.803, -4.469], [-3.834, 5.42, -4.468], [-3.832, 8.13, -3.194], [-1.278, 4.517, -3.194], [-3.832, 4.517, -3.194], [-6.387, 8.13, -3.194], [1.278, 4.517, -3.194], [-5.11, 7.227, -3.194], [-2.555, 3.613, -3.194], [-2.555, 7.227, -3.194], [-7.665, 7.227, -3.194], [0.0, 3.613, -3.194], [-5.11, 6.323, -1.916], [-2.555, 2.71, -1.916], [-2.555, 6.323, -1.916], [-5.11, 9.936, -1.916], [0.0, 2.71, -1.916], [-3.832, 9.033, -1.916], [-1.278, 5.42, -1.916], [-3.832, 5.42, -1.916], [-6.387, 9.033, -1.916], [-1.278, 1.807, -1.916], [-3.832, 8.13, -0.639], [-1.278, 4.517, -0.639], [-3.832, 4.517, -0.639], [-6.387, 8.13, -0.639], [1.278, 4.517, -0.639], [-5.11, 7.227, -0.639], [-2.555, 3.613, -0.639], [-2.555, 7.227, -0.639], [-7.665, 7.227, -0.639], [0.0, 3.613, -0.639], [-5.11, 6.323, 0.639], [-2.555, 2.71, 0.639], [-2.555, 6.323, 0.639], [-5.11, 9.936, 0.639], [0.0, 2.71, 0.639], [-3.832, 9.033, 0.639], [-1.278, 5.42, 0.639], [-3.832, 5.42, 0.639], [-6.387, 9.033, 0.639], [-1.278, 1.807, 0.639], [-3.832, 8.13, 1.916], [-1.278, 4.517, 1.916], [-3.832, 4.517, 1.916], [-6.387, 8.13, 1.916], [1.278, 4.517, 1.916], [-5.11, 7.227, 1.916], [-2.555, 3.613, 1.916], [-2.555, 7.227, 1.916], [-7.665, 7.227, 1.916], [0.0, 3.613, 1.916], [-5.11, 6.323, 3.194], [-2.555, 2.71, 3.194], [-2.555, 6.323, 3.194], [-5.11, 9.936, 3.194], [0.0, 2.71, 3.194], [-3.832, 9.033, 3.194], [-1.278, 5.42, 3.194], [-3.832, 5.42, 3.194], [-6.387, 9.033, 3.194], [-1.278, 1.807, 3.194], [-2.555, 7.227, 4.474], [-2.557, 3.615, 4.468], [-0.002, 3.616, 4.466], [-3.833, 4.517, 4.466], [-3.833, 8.128, 4.467], [-5.11, 7.226, 4.472], [-1.279, 4.517, 4.466], [0.002, -0.0, 4.47], [1.278, 4.515, 4.466], [-6.387, 8.13, 4.468], [-3.833, 5.419, 5.746], [-1.278, 1.809, 5.741], [-3.83, 9.026, 5.752], [-1.282, 5.424, 5.745], [-5.111, 6.319, 5.746], [1.278, 1.805, 5.747], [-2.555, 2.711, 5.748], [0.0, 2.711, 5.743], [-2.556, 6.322, 5.749], [-5.11, 9.934, 5.748], [-5.107, 7.224, 7.02], [-0.003, 3.624, 6.999], [-2.557, 3.628, 7.004], [-2.558, 7.227, 7.041], [-0.0, 0.006, 7.011], [-3.834, 8.125, 7.018], [-1.276, 4.521, 7.012], [-3.834, 4.518, 7.014], [1.274, 4.523, 7.011], [-6.388, 8.13, 7.019], [-3.829, 5.44, 8.303], [1.281, 1.821, 8.313], [-3.832, 9.014, 8.351], [-1.287, 5.443, 8.333], [-5.119, 6.302, 8.318], [-2.558, 2.706, 8.332], [-2.547, 6.316, 8.338], [-1.283, 1.813, 8.331], [-0.003, 2.687, 8.31], [-5.11, 9.927, 8.327], [-5.098, 7.342, 9.447], [-2.538, 3.8, 9.371], [0.002, 3.758, 9.359], [-0.014, 0.157, 9.392], [-2.57, 7.3, 9.612], [-3.851, 8.077, 9.538], [-1.257, 4.457, 9.546], [1.265, 4.459, 9.55], [-3.818, 4.515, 9.531], [-6.397, 8.117, 9.55], [-4.077, 5.534, 11.27], [-6.181, 8.77, 11.547], [-0.156, 5.283, 11.814], [-6.341, 6.24, 12.152], [-2.105, 6.808, 12.059], [-0.469, 2.838, 12.432], [1.842, 3.929, 13.007], [-2.505, 4.25, 13.054], [-4.316, 7.544, 13.104], [-6.524, 6.222, 14.762], [-2.048, 6.58, 14.657], [-0.548, 2.802, 14.962], [-4.344, 7.31, 15.606], [-2.54, 4.247, 15.603], [1.687, 3.938, 15.558], [-6.32, 8.718, 16.446], [-4.81, 4.995, 16.598], [-0.326, 5.316, 16.454], [-4.347, 7.489, 18.17], [-2.624, 3.943, 18.132], [1.657, 4.003, 18.11], [-4.746, 5.057, 19.138], [-0.482, 5.137, 18.998], [-6.365, 8.819, 19.008], [-6.798, 6.37, 19.892], [-2.603, 6.268, 19.899], [-0.871, 2.701, 19.872]]}}, {"contact_face": "(110)", "contact_strains_percent": [5.5, 5.5], "area_angstrom2": 27.7, "formula": "B48Ga14N48Pt7", "electron_barrier_eV": 2.25, "hole_barrier_eV": 3.53, "interface_energy_J_per_m2": 3.76, "k_mesh": [6, 4, 1], "largest_force_eV_per_angstrom": 0.136, "relaxation_settled": true, "thickest_mixed_layer_angstrom": 0.0, "contact_atoms": 21, "contact_atoms_over_3.6_angstrom_from_the_semiconductors": 15, "structure_from_the_learned_potential": {"lattice_angstrom": [[2.555, 3.613, 0.0], [-5.11, 3.613, 0.0], [1.291, -1.815, 34.88]], "species": ["Ga", "Ga", "Pt", "Ga", "Pt", "Ga", "N", "N", "N", "B", "B", "B", "N", "N", "N", "B", "B", "B", "N", "N", "N", "B", "B", "B", "N", "B", "N", "B", "N", "B", "N", "B", "B", "N", "B", "N", "N", "N", "N", "B", "B", "B", "N", "N", "N", "B", "B", "B", "N", "N", "N", "B", "B", "B", "N", "N", "N", "B", "B", "B", "N", "N", "N", "B", "B", "B", "N", "N", "N", "B", "B", "B", "B", "B", "B", "N", "N", "N", "B", "N", "N", "B", "B", "N", "B", "B", "B", "N", "N", "N", "B", "B", "B", "N", "N", "N", "B", "B", "B", "N", "N", "N", "Ga", "Pt", "Ga", "Pt", "Ga", "Ga", "Ga", "Ga", "Pt", "Ga", "Ga", "Pt", "Ga", "Ga", "Pt"], "cartesian_positions_angstrom": [[1.257, 3.174, -13.683], [-1.073, 4.851, -13.647], [-1.187, 2.197, -13.553], [0.44, 1.045, -12.11], [-2.36, 5.741, -11.726], [-2.482, 3.197, -11.636], [-2.527, 2.616, -9.599], [0.003, 2.623, -9.575], [-2.563, 6.257, -9.508], [-1.29, 5.522, -9.444], [1.272, 1.948, -9.36], [-1.248, 1.947, -9.325], [-1.271, 4.474, -8.345], [-3.827, 4.474, -8.327], [1.281, 4.471, -8.32], [-2.547, 3.61, -8.303], [-0.001, 3.593, -8.314], [-5.101, 3.61, -8.298], [-2.553, 2.7, -7.036], [0.002, 2.701, -7.023], [-2.554, 6.312, -7.027], [-1.278, 5.422, -7.007], [-3.828, 5.42, -6.986], [-1.275, 1.806, -6.982], [-1.27, 4.512, -5.76], [-2.548, 3.611, -5.737], [-1.272, 0.893, -5.743], [0.005, 3.608, -5.734], [-3.829, 4.507, -5.747], [-5.103, 3.605, -5.742], [-2.554, 2.7, -4.475], [-1.277, 5.415, -4.464], [-1.277, 1.802, -4.456], [-0.004, 2.703, -4.473], [1.276, 1.805, -4.46], [-2.556, 6.318, -4.478], [-1.278, 4.517, -3.194], [-3.832, 4.517, -3.194], [-1.278, 0.903, -3.194], [-2.555, 3.613, -3.194], [-5.11, 3.613, -3.194], [0.0, 3.613, -3.194], [-2.555, 2.71, -1.916], [-2.555, 6.323, -1.916], [0.0, 2.71, -1.916], [-1.278, 5.42, -1.916], [1.278, 1.807, -1.916], [-1.278, 1.807, -1.916], [-1.278, 4.517, -0.639], [-3.832, 4.517, -0.639], [-1.278, 0.903, -0.639], [-2.555, 3.613, -0.639], [0.0, 0.0, -0.639], [0.0, 3.613, -0.639], [-2.555, 2.71, 0.639], [-2.555, 6.323, 0.639], [0.0, 2.71, 0.639], [-1.278, 5.42, 0.639], [-3.832, 5.42, 0.639], [-1.278, 1.807, 0.639], [-1.278, 4.517, 1.916], [-3.832, 4.517, 1.916], [-1.278, 0.903, 1.916], [-2.555, 3.613, 1.916], [-5.11, 3.613, 1.916], [0.0, 3.613, 1.916], [-2.555, 2.71, 3.194], [-2.555, 6.323, 3.194], [0.0, 2.71, 3.194], [-1.278, 5.42, 3.194], [1.278, 1.807, 3.194], [-1.278, 1.807, 3.194], [-0.001, -0.001, 4.461], [-2.559, 3.61, 4.463], [-0.002, 3.608, 4.469], [-3.836, 4.514, 4.474], [-1.28, 4.51, 4.474], [-1.282, 0.9, 4.482], [1.286, 1.798, 5.74], [-2.55, 6.317, 5.75], [-2.554, 2.697, 5.748], [-1.274, 5.408, 5.741], [-1.271, 1.806, 5.747], [0.01, 2.701, 5.762], [-2.547, 3.612, 6.985], [0.0, 0.006, 6.986], [0.004, 3.612, 7.008], [-3.827, 4.502, 7.025], [-1.273, 4.504, 7.029], [-1.278, 0.894, 7.04], [-1.269, 5.425, 8.296], [-1.267, 1.801, 8.315], [1.276, 1.792, 8.309], [-2.556, 6.283, 8.319], [-2.546, 2.673, 8.328], [0.007, 2.671, 8.346], [0.02, 0.142, 9.329], [-2.565, 3.77, 9.352], [-0.014, 3.72, 9.448], [-1.288, 4.459, 9.505], [-3.84, 4.437, 9.569], [1.302, 4.431, 9.615], [-1.182, 1.391, 11.644], [-1.055, 3.933, 11.723], [-3.366, 2.85, 12.117], [0.113, 0.388, 13.555], [0.226, 3.042, 13.646], [-2.556, 4.982, 13.678], [-3.608, 3.015, 15.547], [-1.285, 1.381, 15.508], [-1.174, 4.003, 15.618], [0.271, 2.982, 17.436], [-2.622, 5.027, 17.439], [0.095, 0.393, 17.44], [-3.611, 3.011, 19.332], [-1.288, 1.378, 19.371], [-1.176, 3.999, 19.258]]}, "structure_relaxed_in_r2scan": {"lattice_angstrom": [[2.555, 3.613, 0.0], [-5.11, 3.613, 0.0], [1.292, -1.776, 34.929]], "species": ["Ga", "Ga", "Pt", "Ga", "Pt", "Ga", "N", "N", "N", "B", "B", "B", "N", "N", "N", "B", "B", "B", "N", "N", "N", "B", "B", "B", "N", "B", "N", "B", "N", "B", "N", "B", "B", "N", "B", "N", "N", "N", "N", "B", "B", "B", "N", "N", "N", "B", "B", "B", "N", "N", "N", "B", "B", "B", "N", "N", "N", "B", "B", "B", "N", "N", "N", "B", "B", "B", "N", "N", "N", "B", "B", "B", "B", "B", "B", "N", "N", "N", "B", "N", "N", "B", "B", "N", "B", "B", "B", "N", "N", "N", "B", "B", "B", "N", "N", "N", "B", "B", "B", "N", "N", "N", "Ga", "Pt", "Ga", "Pt", "Ga", "Ga", "Ga", "Ga", "Pt", "Ga", "Ga", "Pt", "Ga", "Ga", "Pt"], "cartesian_positions_angstrom": [[1.296, 3.051, -13.614], [-1.088, 4.74, -13.553], [-1.194, 2.088, -13.506], [0.437, 0.968, -12.046], [-2.34, 5.605, -11.59], [-2.482, 3.092, -11.607], [-2.533, 2.634, -9.582], [-0.007, 2.66, -9.551], [-2.57, 6.312, -9.48], [-1.311, 5.505, -9.526], [1.278, 1.968, -9.414], [-1.254, 1.972, -9.331], [-1.287, 4.498, -8.34], [-3.825, 4.503, -8.327], [1.273, 4.507, -8.304], [-2.553, 3.619, -8.337], [-0.011, 3.624, -8.34], [-5.106, 3.646, -8.318], [-2.558, 2.71, -7.03], [-0.003, 2.717, -7.015], [-2.554, 6.332, -7.016], [-1.284, 5.423, -7.035], [-3.829, 5.434, -7.015], [-1.279, 1.816, -7.0], [-1.28, 4.519, -5.754], [-2.558, 3.616, -5.753], [-1.276, 0.904, -5.744], [-0.002, 3.617, -5.746], [-3.833, 4.52, -5.75], [-5.108, 3.613, -5.744], [-2.555, 2.712, -4.473], [-1.278, 5.421, -4.471], [-1.279, 1.806, -4.467], [-0.003, 2.711, -4.469], [1.277, 1.809, -4.468], [-2.555, 6.324, -4.467], [-1.278, 4.517, -3.194], [-3.832, 4.517, -3.194], [-1.278, 0.903, -3.194], [-2.555, 3.613, -3.194], [-5.11, 3.613, -3.194], [0.0, 3.613, -3.194], [-2.555, 2.71, -1.916], [-2.555, 6.323, -1.916], [0.0, 2.71, -1.916], [-1.278, 5.42, -1.916], [1.278, 1.807, -1.916], [-1.278, 1.807, -1.916], [-1.278, 4.517, -0.639], [-3.832, 4.517, -0.639], [-1.278, 0.903, -0.639], [-2.555, 3.613, -0.639], [0.0, 0.0, -0.639], [0.0, 3.613, -0.639], [-2.555, 2.71, 0.639], [-2.555, 6.323, 0.639], [0.0, 2.71, 0.639], [-1.278, 5.42, 0.639], [-3.832, 5.42, 0.639], [-1.278, 1.807, 0.639], [-1.278, 4.517, 1.916], [-3.832, 4.517, 1.916], [-1.278, 0.903, 1.916], [-2.555, 3.613, 1.916], [-5.11, 3.613, 1.916], [0.0, 3.613, 1.916], [-2.555, 2.71, 3.194], [-2.555, 6.323, 3.194], [0.0, 2.71, 3.194], [-1.278, 5.42, 3.194], [1.278, 1.807, 3.194], [-1.278, 1.807, 3.194], [-0.002, 0.001, 4.466], [-2.552, 3.614, 4.47], [-0.002, 3.612, 4.473], [-3.832, 4.516, 4.468], [-1.276, 4.518, 4.466], [-1.28, 0.904, 4.472], [1.278, 1.806, 5.747], [-2.553, 6.322, 5.74], [-2.554, 2.707, 5.748], [-1.275, 5.416, 5.745], [-1.278, 1.806, 5.755], [-0.0, 2.709, 5.756], [-2.549, 3.621, 7.014], [0.001, 0.006, 6.997], [-0.004, 3.614, 7.037], [-3.831, 4.518, 7.014], [-1.276, 4.522, 7.016], [-1.278, 0.9, 7.032], [-1.272, 5.447, 8.319], [-1.272, 1.81, 8.339], [1.271, 1.814, 8.339], [-2.556, 6.312, 8.302], [-2.546, 2.691, 8.326], [-0.005, 2.687, 8.341], [0.028, 0.162, 9.331], [-2.551, 3.769, 9.413], [-0.032, 3.692, 9.53], [-1.29, 4.501, 9.482], [-3.834, 4.463, 9.55], [1.302, 4.434, 9.581], [-1.198, 1.29, 11.605], [-1.058, 3.802, 11.595], [-3.39, 2.779, 12.052], [0.092, 0.295, 13.509], [0.2, 2.947, 13.557], [-2.529, 4.87, 13.615], [-3.636, 2.938, 15.506], [-1.267, 1.264, 15.478], [-1.176, 3.907, 15.589], [0.227, 2.935, 17.467], [-2.576, 4.9, 17.464], [0.102, 0.314, 17.465], [-3.638, 2.942, 19.426], [-1.265, 1.266, 19.453], [-1.179, 3.908, 19.343]]}}, {"contact_face": "(100)", "contact_strains_percent": [5.5, -0.6], "area_angstrom2": 55.4, "formula": "B96Ga29N96Pt15", "electron_barrier_eV": 2.61, "hole_barrier_eV": 3.18, "interface_energy_J_per_m2": 3.8, "rough_electron_barriers_at_the_semiconductors_upper_and_lower_faces_from_the_field_in_its_middle_eV": [2.5, 2.71], "k_mesh": [6, 2, 1], "largest_force_eV_per_angstrom": 0.087, "relaxation_settled": true, "thickest_mixed_layer_angstrom": 0.0, "contact_atoms": 44, "contact_atoms_over_3.6_angstrom_from_the_semiconductors": 28, "structure_from_the_learned_potential": {"lattice_angstrom": [[2.555, 3.613, 0.0], [-10.22, 7.227, 0.0], [-5.537, 1.836, 35.55]], "species": ["Pt", "Pt", "Pt", "Ga", "Ga", "Ga", "Ga", "Ga", "Ga", "Pt", "Pt", "Pt", "N", "N", "N", "N", "N", "N", "B", "B", "B", "B", "B", "B", "N", "N", "B", "N", "N", "N", "B", "B", "B", "N", "B", "B", "N", "N", "N", "N", "N", "B", "N", "B", "B", "B", "B", "B", "B", "B", "B", "B", "N", "N", "N", "N", "N", "B", "N", "B", "N", "N", "B", "N", "B", "N", "B", "B", "N", "B", "B", "N", "N", "N", "N", "N", "N", "N", "B", "B", "B", "B", "B", "B", "N", "N", "N", "N", "N", "N", "B", "B", "B", "B", "B", "B", "N", "N", "N", "N", "N", "N", "B", "B", "B", "B", "B", "B", "N", "N", "N", "N", "N", "N", "B", "B", "B", "B", "B", "B", "N", "N", "N", "N", "N", "N", "B", "B", "B", "B", "B", "B", "N", "N", "N", "N", "N", "N", "B", "B", "B", "B", "B", "B", "B", "B", "B", "N", "N", "B", "B", "B", "N", "N", "N", "N", "B", "N", "N", "B", "N", "N", "B", "B", "N", "B", "N", "B", "B", "B", "B", "N", "B", "N", "B", "B", "N", "N", "N", "N", "B", "B", "N", "B", "B", "B", "N", "N", "N", "B", "N", "N", "B", "B", "B", "B", "B", "N", "N", "N", "B", "N", "N", "N", "Ga", "Ga", "Ga", "Ga", "Ga", "Pt", "Pt", "Pt", "Ga", "Ga", "Ga", "Ga", "Ga", "Ga", "Pt", "Pt", "Pt", "Ga", "Ga", "Ga", "Ga", "Ga", "Ga", "Pt", "Pt", "Pt", "Ga", "Ga", "Ga", "Ga", "Ga", "Ga"], "cartesian_positions_angstrom": [[-4.27, 5.832, -14.36], [-0.698, 3.654, -14.19], [-7.589, 8.427, -14.027], [-5.529, 4.009, -12.938], [-8.897, 6.62, -12.767], [-2.009, 1.821, -12.764], [-5.868, 6.975, -12.762], [-2.525, 4.75, -12.77], [0.756, 2.289, -12.62], [-7.2, 5.184, -11.549], [-3.81, 3.024, -11.493], [-0.487, 0.501, -11.317], [-7.679, 9.866, -9.593], [-2.568, 2.606, -9.568], [-5.098, 6.257, -9.568], [-2.546, 6.226, -9.552], [-7.681, 6.276, -9.546], [0.009, 2.657, -9.535], [-1.248, 1.881, -9.489], [-6.386, 5.549, -9.434], [-6.386, 9.191, -9.367], [-3.845, 5.576, -9.353], [1.258, 1.968, -9.33], [-1.279, 5.531, -9.323], [-6.387, 8.105, -8.329], [-3.837, 4.472, -8.329], [-5.103, 7.214, -8.33], [-6.384, 4.483, -8.335], [1.278, 4.478, -8.308], [-1.284, 4.451, -8.311], [-2.561, 3.584, -8.318], [0.002, 3.594, -8.295], [-7.66, 7.243, -8.309], [-8.949, 8.096, -8.314], [-5.116, 3.606, -8.312], [-0.009, -0.007, -8.288], [-7.665, 9.929, -7.018], [-2.56, 2.692, -7.024], [-7.661, 6.327, -7.027], [-0.003, 2.703, -7.004], [-5.114, 6.318, -7.029], [-1.276, 1.799, -7.002], [-2.559, 6.316, -7.023], [-6.388, 5.416, -7.012], [-6.38, 9.04, -6.997], [-3.837, 5.422, -7.002], [-1.283, 5.411, -6.984], [1.271, 1.808, -6.976], [-7.663, 7.226, -5.733], [-0.006, -0.005, -5.728], [-5.111, 7.225, -5.744], [-0.002, 3.612, -5.727], [-3.833, 4.516, -5.753], [-6.389, 8.129, -5.753], [-1.28, 0.896, -5.743], [-1.285, 4.506, -5.741], [-6.388, 4.516, -5.747], [-2.559, 3.606, -5.738], [-8.947, 8.118, -5.736], [-5.109, 3.614, -5.737], [-5.112, 6.327, -4.474], [-7.668, 6.324, -4.471], [-6.389, 5.423, -4.454], [-7.667, 9.939, -4.466], [-1.275, 1.807, -4.458], [-0.0, 2.713, -4.468], [-6.389, 9.034, -4.459], [-3.832, 5.423, -4.457], [-2.556, 2.71, -4.471], [1.277, 1.81, -4.452], [-1.279, 5.422, -4.457], [-2.556, 6.327, -4.474], [-6.387, 8.13, -3.194], [-3.832, 4.517, -3.194], [-6.387, 4.517, -3.194], [-1.278, 4.517, -3.194], [-8.942, 8.13, -3.194], [-1.278, 0.903, -3.194], [-7.665, 7.227, -3.194], [-5.11, 3.613, -3.194], [-5.11, 7.227, -3.194], [-2.555, 3.613, -3.194], [-10.22, 7.227, -3.194], [0.0, 3.613, -3.194], [-7.665, 6.323, -1.916], [-2.555, 6.323, -1.916], [-5.11, 6.323, -1.916], [-2.555, 2.71, -1.916], [-7.665, 9.936, -1.916], [0.0, 2.71, -1.916], [-6.387, 9.033, -1.916], [-3.832, 5.42, -1.916], [-6.387, 5.42, -1.916], [-1.278, 5.42, -1.916], [1.278, 1.807, -1.916], [-1.278, 1.807, -1.916], [-6.387, 8.13, -0.639], [-3.832, 4.517, -0.639], [-6.387, 4.517, -0.639], [-1.278, 4.517, -0.639], [-8.942, 8.13, -0.639], [-1.278, 0.903, -0.639], [-7.665, 7.227, -0.639], [-5.11, 3.613, -0.639], [-5.11, 7.227, -0.639], [-2.555, 3.613, -0.639], [0.0, 0.0, -0.639], [0.0, 3.613, -0.639], [-7.665, 6.323, 0.639], [-2.555, 6.323, 0.639], [-5.11, 6.323, 0.639], [-2.555, 2.71, 0.639], [-7.665, 9.936, 0.639], [0.0, 2.71, 0.639], [-6.387, 9.033, 0.639], [-3.832, 5.42, 0.639], [-6.387, 5.42, 0.639], [-1.278, 5.42, 0.639], [-8.942, 9.033, 0.639], [-1.278, 1.807, 0.639], [-6.387, 8.13, 1.916], [-3.832, 4.517, 1.916], [-6.387, 4.517, 1.916], [-1.278, 4.517, 1.916], [-8.942, 8.13, 1.916], [-1.278, 0.903, 1.916], [-7.665, 7.227, 1.916], [-5.11, 3.613, 1.916], [-5.11, 7.227, 1.916], [-2.555, 3.613, 1.916], [-10.22, 7.227, 1.916], [0.0, 3.613, 1.916], [-7.665, 6.323, 3.194], [-2.555, 6.323, 3.194], [-5.11, 6.323, 3.194], [-2.555, 2.71, 3.194], [-7.665, 9.936, 3.194], [0.0, 2.71, 3.194], [-6.387, 9.033, 3.194], [-3.832, 5.42, 3.194], [-6.387, 5.42, 3.194], [-1.278, 5.42, 3.194], [1.278, 1.807, 3.194], [-1.278, 1.807, 3.194], [-5.112, 3.605, 4.454], [-5.115, 7.225, 4.454], [-7.67, 7.23, 4.45], [-6.393, 8.129, 4.458], [-6.389, 4.51, 4.461], [-0.003, -0.002, 4.468], [0.001, 3.611, 4.465], [-2.555, 3.604, 4.465], [-3.836, 4.508, 4.472], [-1.28, 0.908, 4.476], [-1.281, 4.515, 4.477], [-8.946, 8.133, 4.471], [-6.396, 5.411, 5.718], [-2.559, 6.308, 5.747], [-5.12, 6.307, 5.738], [-6.399, 9.027, 5.719], [-7.675, 6.312, 5.733], [-7.671, 9.926, 5.752], [-3.838, 5.41, 5.732], [-1.278, 5.409, 5.745], [-2.559, 2.694, 5.753], [-1.28, 1.801, 5.746], [-0.005, 2.7, 5.76], [1.273, 1.803, 5.742], [-5.127, 7.223, 6.97], [-7.678, 7.227, 6.978], [-5.126, 3.605, 6.984], [-6.403, 4.503, 7.002], [0.002, 3.616, 7.01], [-6.4, 8.119, 6.996], [-0.004, -0.012, 7.021], [-2.563, 3.59, 7.014], [-1.275, 0.895, 7.025], [-8.952, 8.123, 7.029], [-3.844, 4.491, 7.025], [-1.293, 4.491, 7.029], [-6.404, 9.029, 8.275], [-6.413, 5.41, 8.28], [-7.656, 9.91, 8.308], [-1.27, 1.79, 8.303], [-1.287, 5.39, 8.297], [-3.851, 5.396, 8.299], [-2.565, 2.666, 8.316], [-7.68, 6.284, 8.31], [-5.13, 6.274, 8.309], [-8.929, 9.03, 8.323], [-2.576, 6.271, 8.332], [0.005, 2.69, 8.352], [-5.138, 7.384, 9.301], [-7.661, 7.387, 9.307], [-5.169, 3.755, 9.325], [0.005, 3.747, 9.435], [-2.583, 3.614, 9.527], [-6.39, 8.043, 9.516], [-3.874, 8.053, 9.539], [-1.258, 0.864, 9.558], [-10.189, 7.242, 9.568], [-3.887, 4.432, 9.572], [-1.307, 4.456, 9.572], [-8.903, 8.074, 9.601], [-7.954, 9.436, 11.225], [-1.207, 2.022, 11.266], [-1.083, 5.531, 11.315], [-4.131, 4.937, 11.533], [-6.881, 5.397, 12.014], [0.243, 3.571, 12.563], [-2.832, 6.68, 12.632], [-6.674, 7.962, 12.897], [-1.089, 1.759, 14.003], [-8.445, 9.458, 14.111], [-8.213, 6.399, 14.141], [-1.398, 4.906, 14.073], [-4.227, 4.635, 14.268], [-4.621, 7.34, 14.309], [-2.69, 3.116, 15.5], [-9.765, 7.716, 15.579], [-6.106, 5.735, 15.609], [-1.498, 4.983, 16.9], [-8.5, 9.579, 16.951], [-4.792, 7.478, 17.032], [-4.441, 4.327, 17.086], [-1.167, 1.792, 17.066], [-7.962, 6.688, 17.078], [0.041, 3.632, 18.452], [-6.679, 8.473, 18.437], [-3.177, 6.135, 18.478], [-1.289, 1.866, 19.846], [-7.917, 6.63, 19.81], [-4.466, 4.317, 19.884], [-1.59, 4.844, 20.003], [-8.53, 9.512, 19.861], [-4.951, 7.288, 19.969]]}, "structure_relaxed_in_r2scan": {"lattice_angstrom": [[2.555, 3.613, 0.0], [-10.22, 7.227, 0.0], [-5.104, 2.083, 35.443]], "species": ["Pt", "Pt", "Pt", "Ga", "Ga", "Ga", "Ga", "Ga", "Ga", "Pt", "Pt", "Pt", "N", "N", "N", "N", "N", "N", "B", "B", "B", "B", "B", "B", "N", "N", "B", "N", "N", "N", "B", "B", "B", "N", "B", "B", "N", "N", "N", "N", "N", "B", "N", "B", "B", "B", "B", "B", "B", "B", "B", "B", "N", "N", "N", "N", "N", "B", "N", "B", "N", "N", "B", "N", "B", "N", "B", "B", "N", "B", "B", "N", "N", "N", "N", "N", "N", "N", "B", "B", "B", "B", "B", "B", "N", "N", "N", "N", "N", "N", "B", "B", "B", "B", "B", "B", "N", "N", "N", "N", "N", "N", "B", "B", "B", "B", "B", "B", "N", "N", "N", "N", "N", "N", "B", "B", "B", "B", "B", "B", "N", "N", "N", "N", "N", "N", "B", "B", "B", "B", "B", "B", "N", "N", "N", "N", "N", "N", "B", "B", "B", "B", "B", "B", "B", "B", "B", "N", "N", "B", "B", "B", "N", "N", "N", "N", "B", "N", "N", "B", "N", "N", "B", "B", "N", "B", "N", "B", "B", "B", "B", "N", "B", "N", "B", "B", "N", "N", "N", "N", "B", "B", "N", "B", "B", "B", "N", "N", "N", "B", "N", "N", "B", "B", "B", "B", "B", "N", "N", "N", "B", "N", "N", "N", "Ga", "Ga", "Ga", "Ga", "Ga", "Pt", "Pt", "Pt", "Ga", "Ga", "Ga", "Ga", "Ga", "Ga", "Pt", "Pt", "Pt", "Ga", "Ga", "Ga", "Ga", "Ga", "Ga", "Pt", "Pt", "Pt", "Ga", "Ga", "Ga", "Ga", "Ga", "Ga"], "cartesian_positions_angstrom": [[-4.528, 5.88, -14.258], [-1.045, 3.573, -14.232], [-7.999, 8.345, -13.988], [-5.815, 4.104, -12.829], [-9.308, 6.552, -12.721], [-2.416, 1.81, -12.839], [-6.196, 6.984, -12.654], [-2.732, 4.806, -12.726], [0.309, 2.153, -12.633], [-7.607, 5.182, -11.42], [-4.035, 3.1, -11.473], [-0.996, 0.429, -11.342], [-7.68, 9.892, -9.574], [-2.566, 2.646, -9.564], [-5.09, 6.279, -9.563], [-2.546, 6.269, -9.519], [-7.665, 6.31, -9.517], [0.027, 2.682, -9.558], [-1.249, 1.86, -9.589], [-6.381, 5.561, -9.463], [-6.371, 9.166, -9.459], [-3.845, 5.579, -9.385], [1.273, 1.989, -9.337], [-1.267, 5.553, -9.349], [-6.381, 8.13, -8.328], [-3.828, 4.5, -8.324], [-5.101, 7.237, -8.351], [-6.383, 4.511, -8.327], [1.285, 4.507, -8.311], [-1.274, 4.477, -8.324], [-2.551, 3.603, -8.346], [0.015, 3.615, -8.332], [-7.655, 7.264, -8.33], [-8.944, 8.121, -8.315], [-5.112, 3.639, -8.32], [-0.008, 0.014, -8.318], [-7.659, 9.939, -7.019], [-2.555, 2.705, -7.027], [-7.66, 6.334, -7.024], [0.003, 2.711, -7.014], [-5.107, 6.328, -7.022], [-1.273, 1.804, -7.03], [-2.552, 6.326, -7.018], [-6.384, 5.43, -7.024], [-6.378, 9.043, -7.02], [-3.832, 5.428, -7.008], [-1.275, 5.421, -7.006], [1.277, 1.818, -6.997], [-7.659, 7.228, -5.749], [0.002, 0.001, -5.746], [-5.108, 7.227, -5.752], [0.003, 3.611, -5.747], [-3.831, 4.514, -5.748], [-6.383, 8.132, -5.75], [-1.275, 0.901, -5.746], [-1.278, 4.513, -5.748], [-6.385, 4.517, -5.75], [-2.554, 3.608, -5.752], [-8.938, 8.13, -5.744], [-5.11, 3.614, -5.746], [-5.108, 6.324, -4.469], [-7.663, 6.325, -4.469], [-6.386, 5.421, -4.472], [-7.662, 9.938, -4.468], [-1.276, 1.806, -4.472], [0.001, 2.711, -4.466], [-6.385, 9.034, -4.471], [-3.832, 5.421, -4.469], [-2.554, 2.71, -4.47], [1.279, 1.808, -4.467], [-1.277, 5.42, -4.469], [-2.555, 6.324, -4.468], [-6.387, 8.13, -3.194], [-3.832, 4.517, -3.194], [-6.387, 4.517, -3.194], [-1.278, 4.517, -3.194], [-8.942, 8.13, -3.194], [-1.278, 0.903, -3.194], [-7.665, 7.227, -3.194], [-5.11, 3.613, -3.194], [-5.11, 7.227, -3.194], [-2.555, 3.613, -3.194], [-10.22, 7.227, -3.194], [0.0, 3.613, -3.194], [-7.665, 6.323, -1.916], [-2.555, 6.323, -1.916], [-5.11, 6.323, -1.916], [-2.555, 2.71, -1.916], [-7.665, 9.936, -1.916], [0.0, 2.71, -1.916], [-6.387, 9.033, -1.916], [-3.832, 5.42, -1.916], [-6.387, 5.42, -1.916], [-1.278, 5.42, -1.916], [1.278, 1.807, -1.916], [-1.278, 1.807, -1.916], [-6.387, 8.13, -0.639], [-3.832, 4.517, -0.639], [-6.387, 4.517, -0.639], [-1.278, 4.517, -0.639], [-8.942, 8.13, -0.639], [-1.278, 0.903, -0.639], [-7.665, 7.227, -0.639], [-5.11, 3.613, -0.639], [-5.11, 7.227, -0.639], [-2.555, 3.613, -0.639], [0.0, 0.0, -0.639], [0.0, 3.613, -0.639], [-7.665, 6.323, 0.639], [-2.555, 6.323, 0.639], [-5.11, 6.323, 0.639], [-2.555, 2.71, 0.639], [-7.665, 9.936, 0.639], [0.0, 2.71, 0.639], [-6.387, 9.033, 0.639], [-3.832, 5.42, 0.639], [-6.387, 5.42, 0.639], [-1.278, 5.42, 0.639], [-8.942, 9.033, 0.639], [-1.278, 1.807, 0.639], [-6.387, 8.13, 1.916], [-3.832, 4.517, 1.916], [-6.387, 4.517, 1.916], [-1.278, 4.517, 1.916], [-8.942, 8.13, 1.916], [-1.278, 0.903, 1.916], [-7.665, 7.227, 1.916], [-5.11, 3.613, 1.916], [-5.11, 7.227, 1.916], [-2.555, 3.613, 1.916], [-10.22, 7.227, 1.916], [0.0, 3.613, 1.916], [-7.665, 6.323, 3.194], [-2.555, 6.323, 3.194], [-5.11, 6.323, 3.194], [-2.555, 2.71, 3.194], [-7.665, 9.936, 3.194], [0.0, 2.71, 3.194], [-6.387, 9.033, 3.194], [-3.832, 5.42, 3.194], [-6.387, 5.42, 3.194], [-1.278, 5.42, 3.194], [1.278, 1.807, 3.194], [-1.278, 1.807, 3.194], [-5.11, 3.611, 4.467], [-5.111, 7.227, 4.461], [-7.667, 7.231, 4.462], [-6.387, 8.131, 4.463], [-6.388, 4.515, 4.466], [-0.001, 0.002, 4.471], [0.001, 3.613, 4.474], [-2.553, 3.609, 4.474], [-3.833, 4.513, 4.473], [-1.278, 0.905, 4.472], [-1.278, 4.515, 4.473], [-8.943, 8.132, 4.47], [-6.391, 5.419, 5.735], [-2.557, 6.317, 5.75], [-5.111, 6.318, 5.741], [-6.393, 9.038, 5.735], [-7.666, 6.324, 5.737], [-7.665, 9.94, 5.745], [-3.833, 5.413, 5.748], [-1.274, 5.412, 5.753], [-2.556, 2.707, 5.754], [-1.275, 1.805, 5.754], [0.001, 2.711, 5.758], [1.278, 1.81, 5.753], [-5.117, 7.233, 6.988], [-7.668, 7.24, 6.99], [-5.118, 3.615, 7.002], [-6.394, 4.515, 7.005], [0.008, 3.618, 7.037], [-6.387, 8.134, 6.998], [0.004, 0.002, 7.035], [-2.554, 3.604, 7.038], [-1.272, 0.907, 7.027], [-8.939, 8.135, 7.026], [-3.839, 4.509, 7.032], [-1.279, 4.512, 7.031], [-6.398, 9.054, 8.307], [-6.401, 5.425, 8.311], [-7.654, 9.936, 8.307], [-1.265, 1.806, 8.323], [-1.277, 5.412, 8.322], [-3.843, 5.41, 8.33], [-2.559, 2.699, 8.321], [-7.666, 6.308, 8.301], [-5.119, 6.293, 8.312], [-8.925, 9.041, 8.349], [-2.57, 6.295, 8.325], [0.011, 2.708, 8.351], [-5.13, 7.394, 9.333], [-7.647, 7.402, 9.328], [-5.158, 3.757, 9.365], [0.006, 3.728, 9.532], [-2.567, 3.63, 9.587], [-6.382, 8.078, 9.518], [-3.866, 8.07, 9.53], [-1.249, 0.891, 9.556], [-10.184, 7.252, 9.604], [-3.88, 4.466, 9.591], [-1.296, 4.508, 9.571], [-8.884, 8.087, 9.604], [-7.923, 9.522, 11.274], [-1.134, 2.093, 11.193], [-1.026, 5.639, 11.264], [-4.301, 5.137, 11.557], [-6.77, 5.707, 12.045], [0.278, 3.668, 12.506], [-2.678, 6.62, 12.747], [-6.563, 8.288, 12.981], [-1.015, 1.811, 13.956], [-8.404, 9.629, 14.114], [-8.059, 6.671, 14.206], [-1.301, 4.902, 14.071], [-4.09, 4.788, 14.204], [-4.514, 7.484, 14.222], [-2.657, 3.133, 15.439], [-9.745, 7.831, 15.618], [-5.99, 5.855, 15.556], [-1.472, 5.032, 16.878], [-8.47, 9.69, 16.977], [-4.724, 7.634, 16.974], [-4.367, 4.402, 16.992], [-1.133, 1.948, 17.088], [-7.815, 6.878, 17.041], [0.094, 3.771, 18.442], [-6.553, 8.711, 18.375], [-3.125, 6.237, 18.382], [-1.23, 1.982, 19.872], [-7.83, 6.878, 19.746], [-4.424, 4.447, 19.767], [-1.548, 4.982, 19.96], [-8.366, 9.771, 19.858], [-4.862, 7.437, 19.863]]}}], "notes_on_the_results": {"notes": ["the search could add or remove atoms at the chemical potentials given, as if from a reservoir, and the interface energy includes what that gained; had the two crystals been their only source, with pure elements left over, the same cells would give 3.79 J/m², or less if those elements reacted in turn"]}, "run_times": ["structure search with the learned potential PET-MAD, 3 runs (117 to 236 atoms): 709 to 1,272 s each on 16 vCPUs (AMD EPYC).", "r²SCAN relaxation in our DFT code, 3 runs (117 to 236 atoms): 320 to 1,035 s each on 16 vCPUs (Intel Xeon).", "r²SCAN single point in our DFT code (196 atoms): 1,443 s on 16 vCPUs (Intel Xeon).", "r²SCAN single point in our DFT code, 2 runs (117 to 236 atoms): 53 to 224 s each on 16 vCPUs (Intel Xeon)."]}